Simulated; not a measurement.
{"formula": "Mg3IrIn", "space_group": "P2_1/m", "property": "orbital make-up of the electronic states", "method": {"name": "r²SCAN, with Löwdin's projections of the states", "program": "our DFT code", "known_error": "In our tests on 61 crystals, our DFT code and VASP agreed within 0.05 eV on a centre and 1 point on a share nine times in ten, but another choice of orbitals often changes a share by 10 to 60% of itself, and typically moves a centre by 0.1 eV, or by 0.3 for an early metal's d and 0.7 for a metal's p."}, "notes": ["Our DFT code projects the states on free atoms' orbitals, made orthogonal by Löwdin's method, and our own script averages over energy, so counts and shares are approximate.", "A shell's centre is the mean energy of the middle 80% of its filled states, over all its element's atoms, and its marks are the means around their 10% and 90% points. Its count includes its share of the bonds, so a formally empty shell has one too.", "Energies are from the Fermi level, and states are counted down to −12 eV, or −17 for In 5s and In 5p. A shell may have gaps between its marks, so its centre is a mean and needn't be a level. Weight in a distant band can pull a mark far out, and the centre too.", "Densities of states are of both spins, and are converged to about 5%, except beside narrow peaks and in dips. Those at the Fermi level are averaged over about 0.1 eV, so beside a steep edge they take in its tail.", "These states are calculated without spin–orbit coupling, which would split In 5p and Ir 5d."], "caution": "Some of these results are doubtful; see the notes after them.", "structure": {"cell": {"a": 5.286, "b": 4.606, "c": 7.891, "beta": 107.11}, "sites": [["Mg", "2e", 0.1299, 0.25, 0.0938], ["Mg", "2e", 0.3472, 0.25, 0.4851], ["Mg", "2e", 0.82, 0.25, 0.3414], ["Ir", "2e", 0.8988, 0.25, 0.7059], ["In", "2e", 0.48, 0.25, 0.8668]], "relaxed_in": "r²SCAN", "starting_structure": "a calculated one from the Alexandria database"}, "values": {"filled_shells": {"Ir 5d": {"electrons_per_atom": 8.6, "centre_eV": -2.27, "lower_mark_eV": -3.6, "upper_mark_eV": -1.1}, "In 5s": {"electrons_per_atom": 1.4, "centre_eV": -5.97, "lower_mark_eV": -8.5, "upper_mark_eV": -2.1}, "In 5p": {"electrons_per_atom": 3.0, "centre_eV": -3.05, "lower_mark_eV": -6.4, "upper_mark_eV": -0.5}}, "states_at_the_fermi_level_per_eV_per_atom": 0.37, "mean_states_per_eV_per_atom_in_ranges_from_the_fermi_level": {"−1.5 to 0 eV": 0.45, "−0.3 to 0 eV": 0.39, "0 to 0.3 eV": 0.37, "0 to 1.5 eV": 0.27}, "shares_at_the_fermi_level_percent": {"In 5p": 24, "Ir 5d": 23, "In 5s": 4, "the rest": 49}, "states_at_the_fermi_level_per_eV_per_atom_of_its_element": {"Ir 5d": 0.42, "In 5s": 0.081, "In 5p": 0.45}}, "ground_state": {"method": "r²SCAN", "program": "our DFT code", "energy_above_hull_meV_per_atom": 37, "magnetic_order": "none"}, "notes_on_the_results": {"notes": ["Within 1.5 eV of the Fermi level the density of states, per eV and atom and averaged over about 0.1 eV, is highest (0.62) at the lower end of that range. Within 1.5 eV of the Fermi level it is lowest (0.21) at +1.20 eV.", "The rest of the states lies in shells that aren't named, such as most elements' outer s, or in no orbital, as between the atoms. At the Fermi level it is so large that the named shells are a poor description. Most metals' empty p shells aren't projected on, so their neighbours' counts and shares take in part of that weight."]}, "run_times": {"this_property": ["Our DFT code, r²SCAN single point with density of states (10 atoms, 280 k-points, 1,638-point k-mesh for the density of states): 32 s on 16 vCPUs (AMD EPYC)."]}}